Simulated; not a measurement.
{"formula": "Li4Ca(BO3)2", "space_group": "Pnnm", "property": "relaxed structure and formation energy", "method": {"name": "r²SCAN", "program": "dft", "known_error": "On oxides and halides in our tests, it missed measured formation enthalpies by 0.07 eV per atom and volumes by 1% on average. Its competing phases and elements may have used any of our builds. Put on one zero, their energies agreed within 0.13 meV per atom in nine of ten, but about one magnetic run in fifty ended in another state."}, "notes": ["A learned potential took the relaxation's first steps, and DFT finished it. No distortion of lower symmetry was looked for, except any that an order of spins or orbitals brings, so the crystal may be unstable against one.", "The hull is built from a list of measured and predicted phases of these elements, in the same method. Most of those were relaxed by a learned potential and then loosely by DFT, which in a few left the potential's cell as it was.", "A label such as Li1 counts that element's sites, in the structure's order.", "The formation energy is relative to bcc Li, fcc Ca, α-rhombohedral B and O₂ molecules.", "Our list of phases has no other structure of this formula, so none was compared.", "The gap in r²SCAN is typically 20 to 30% too narrow, by our tests."], "values": {"formation_energy_eV_per_atom": -2.635, "energy_above_hull_meV_per_atom": 0, "cohesive_energy_eV_per_atom": 5.54, "band_gap_eV": 5.52, "gap_is_direct": false, "least_direct_gap_eV": 5.53, "density_g_per_cm3": 2.4, "volume_Å3_per_atom": 9.88, "magnetic_order": "none", "dimensions_of_bonding": 3, "is_polar": false, "nearest_neighbours_Å": {"B–O": 1.37, "Li–O": 1.92, "Ca–O": 2.32}, "neighbours": {"Li1": "5 O at 1.98 to 2.20 Å [distorted LiO₅ trigonal bipyramid]", "Li2": "4 O (2 at 1.92 and 2 at 1.95 Å) [LiO₄, with angles of 76, 107, 112 and 129°]", "Ca": "6 O (4 at 2.32 and 2 at 2.42 Å) [CaO₆ octahedron, angles 82 to 98°]", "B": "3 O (1 at 1.37, 1 at 1.38 and 1 at 1.39 Å)", "O1": "1 B at 1.37 Å and 4 Li (2 at 1.92, 1 at 1.98 and 1 at 2.15 Å)", "O2": "1 B at 1.38 Å, 3 Li (1 at 1.95 and 2 at 2.04 Å) and 1 Ca at 2.42 Å", "O3": "1 B at 1.39 Å, 2 Li at 1.95 and 2.20 Å and 2 Ca at 2.32 Å"}, "shortest_distances_of_other_pairs_Å": {"Li–B": 2.24, "Li–Li": 2.54, "Li–Ca": 3.21, "Ca–Ca": 3.46}, "lowest_mixture_of_other_formulas": [{"formula": "Li3BO3", "space_group": "P2_1/c", "share_of_atoms": 0.538, "formation_energy_eV_per_atom": -2.42, "structure_is_from": "the Materials Project"}, {"formula": "LiCaBO3", "space_group": "Pbca", "share_of_atoms": 0.462, "formation_energy_eV_per_atom": -2.873, "structure_is_from": "the Materials Project"}], "energy_above_that_mixture_meV_per_atom": -5}, "structure": {"cell": {"a": 8.055, "b": 9.211, "c": 3.464}, "sites": [["Li", "4g", 0.169, 0.4523, 0], ["Li", "4g", 0.4854, 0.8019, 0], ["Ca", "2a", 0, 0, 0], ["B", "4g", 0.2274, 0.7098, 0], ["O", "4g", 0.0711, 0.6499, 0], ["O", "4g", 0.2526, 0.8584, 0], ["O", "4g", 0.3647, 0.6188, 0]], "relaxed_in": "r²SCAN", "before_relaxation": {"source": "a calculated one from the Materials Project", "space_group": "Pnnm", "cell": {"a": 8.146, "b": 9.321, "c": 3.509}, "sites": [["Li", "4g", 0.169, 0.451, 0], ["Li", "4g", 0.4876, 0.8022, 0], ["Ca", "2a", 0, 0, 0], ["B", "4g", 0.2283, 0.7093, 0], ["O", "4g", 0.073, 0.6491, 0], ["O", "4g", 0.2524, 0.8574, 0], ["O", "4g", 0.3655, 0.6191, 0]]}}, "notes_on_the_results": {"notes": ["Through its 5 O, Li1 shares edges with 3 Li, 2 Ca and 1 B, and corners with 5 Li (Li–O–Li 111 to 164°) and 3 B. Through its 4 O, Li2 shares edges with 2 Li and 1 B, and corners with 5 Li (Li–O–Li 111 to 164°), 3 Ca and 2 B. Through its 6 O, Ca shares edges with 4 Li and 2 Ca, and corners with 6 Li and 6 B. Through its 3 O, B shares edges with 2 Li, and corners with 5 Li and 3 Ca.", "The relaxed crystal is itself among the listed phases, one from the Materials Project, and the Materials Project or the COD lists a sample in its space group.", "No moments survive from a start with parallel spins.", "The band gap is indirect, from a point near k = (0, 0.17, 0) to Γ. At their nearest, the two edges' k-points lie 0.11 Å⁻¹ apart. The least direct gap lies at Γ. Here k is in the reciprocal axes of the conventional cell."]}, "run_times": {"relaxation_and_ground_state": ["r²SCAN single point, 2 runs (26 atoms): 20 s (40 k-points, spin-polarised) and 20 s (144 k-points) on 4 vCPUs (AMD EPYC).", "r²SCAN relaxation (26 atoms, 40 k-points, 5 steps): 10 s on 16 vCPUs (Intel Xeon).", "r²SCAN single point with band energies (26 atoms, 40 k-points, bands at 78 k-points): 8 s on 16 vCPUs (AMD EPYC).", "r²SCAN single point with band energies, 2 runs (26 atoms, 40 k-points): 13 s (bands at 19 k-points) and 15 s (bands at 15 k-points) on 4 vCPUs (AMD EPYC).", "Together these used 9.3 vCPU-minutes."]}}